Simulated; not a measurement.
{"property": "adsorption energy", "adsorbate": "SiH3Cl", "adsorbate_name": "chlorosilane", "adsorbate_formula": "H3ClSi", "surface": "bare Ir(111)", "series": ["Adsorption of the chlorosilanes on bare Ir(111), changing the number of Cl", "Adsorption of SiH3Cl on the close-packed faces of bare metals, changing the metal"], "definition": "The energy of the slab with one adsorbate, less those of the relaxed clean slab and the free adsorbate, so that a negative one means binding. It has no zero-point, thermal or spin–orbit term.", "method": "Plane-wave PAW DFT, with a dipole correction and Gaussian smearing of 0.2 eV, extrapolated to none. r²SCAN+rVV10 relaxed the slabs at a cutoff of 570 eV with a shifted 2×2 mesh, and their energies are single points with a shifted 3×3 mesh. rev-vdW-DF2, vdW-DF2 and RPBE each relaxed the lowest structure and its references again, with no search of its own (so a looser form may be lower in it) and with the slab scaled to its own lattice, at 510 eV (570 for vdW-DF2). The free adsorbate is in a box, at Γ with 0.01 eV of smearing. The DFT code's cutoffs are the middle of a smooth edge, and its single points have its search for lower electronic states. The slab's runs have no spin.", "slab": "The slab was cut from the bulk crystal, with 4 atomic layers. The lowest 2 are held at the bulk's places. Its cell has 64 Ir, and one adsorbate on one side, which is 0.98 per nm².", "search": "The learned potential PET-MAD with D3 and another learned potential proposed poses from 208 starts and 48 further moves. DFT took a few steps in 16 trials, and went on to relax 8. The search was for the whole molecule, and didn't look for its reactions, whose products may lie much lower. Starts were put in contact, so a barrier may lie between the gas and a structure here.", "known_errors": "Against 21 measured energies of atoms, CH₃, CO and NO on late transition metals, most at a higher coverage than ours, r²SCAN+rVV10 failed our check. It missed them by 0.55 eV on average (23% of their mean), always binding too strongly, and changes between like cases by 0.14 eV (38%). The other methods' errors in the energies were 20% in rev-vdW-DF2, 8% in vdW-DF2 and 8% in RPBE. For CO and NO alone r²SCAN+rVV10's error was 51%, and it put CO on another site on 4 of 5 metals where it is measured on top. None of those adsorbates had Cl or Si. Against the RPA on its own structures, on Cu, Ru, Mo and TiN, r²SCAN+rVV10 bound molecules more strongly by 0.42 eV on average (44%, in 38 cases), and atoms and radicals by 0.45 eV (12%, in 17). rev-vdW-DF2 did so by 21% and 13%. In 70 random cases, two searches that were at least as thorough as this one differed by over 0.05 eV in five (by up to 1.2 eV, or about 50%), and in a sixth only one of them found a minimum with the molecule whole. So a lower structure is missed in a few per cent or more. In 25 cases, 1.3 to 2 times the area moved the energy by 0.02 eV on average (1%), and 0.19 at most. On ten metallic faces two more held layers moved CO's and O's energies by 0.06 eV on average (2%), and by 0.13 at most. ", "outcome": "No start stayed whole when DFT relaxed it, even one that began with no bond to the surface, so there is no value for the whole adsorbate. The rest is for the lowest product of those starts or of the same at other sites, which needn't be the lowest that there is.", "energy_of_that_product_eV": {"r²SCAN+rVV10": -3.78}, "in_r²SCAN+rVV10": {"geometry": {"about": "A bond here is a distance within 0.4 Å of the sum of two covalent radii, or 0.3 Å with H.", "binding": "It is split into ClSi (bonded to the surface's Ir) and 3 × H (bonded to the surface's Ir). Within the adsorbate 3 Si–H bonds opened.", "bonds_to_the_surface": {"adsorbate Si (which had bonds to 1 Cl and 3 H) to surface Ir": {"ang": [2.27, 2.31, 2.31], "bond_index_ICOBI": [0.64, 0.52, 0.52]}, "adsorbate H (which had bonds to 1 Si) to surface Ir": {"ang": [1.59, 1.59, 1.81, 1.92, 1.93], "bond_index_ICOBI": [0.52, 0.52, 0.26, 0.2, 0.2]}}, "height_of_its_lowest_Si_over_the_outermost_Ir_ang": 1.72, "its_most_changed_bonds_free_and_adsorbed_ang": {"Si–Cl": [[2.053, 2.019]]}, "largest_move_in_the_slab_but_for_H_ang": {"Ir": 0.22}, "shortest_distance_to_its_periodic_images_ang": 6.2}, "rVV10's_term_within_the_whole_eV": -0.38, "bader_charges_e": {"net_on_the_adsorbate's_atoms": 1.22, "at_its_closest_bonds_before_and_after": {"adsorbate Si (which had bonds to 1 Cl and 3 H)": [2.85, 2.21], "adsorbate H (which had bonds to 1 Si)": [-0.69, -0.05], "surface Ir": [-0.07, -0.5]}}, "dipole_of_the_free_adsorbate_debye": 1.23, "work_function_clean_and_covered_eV": [5.63, 5.18], "d_band_centre_of_the_clean_site_from_the_fermi_level_eV": {"Ir": -2.32}, "other_relaxed_structures": [{"binding": "It is split into ClSi (bonded to the surface's Ir) and 3 × H (bonded to the surface's Ir). Within the adsorbate 3 Si–H bonds opened.", "energy_from_the_same_zero_eV": -3.74}], "structure": {"about": "In Å, from the slab's nearest atom, with z along the outward normal.", "cell_ang": [[10.844, 0.0, 0.0], [-5.422, 9.391, 0.0], [0.0, 0.0, 24.0]], "adsorbate": ["Si 1.44 0.90 1.56", "H 3.38 -0.33 1.49", "H -0.50 -0.32 1.48", "H 1.45 3.97 0.89", "Cl 1.45 0.88 3.58"], "nearest_atoms_of_the_slab": ["Ir 0.00 0.00 0.00", "Ir 2.89 -0.01 0.00", "Ir 1.45 2.45 -0.10", "Ir 2.84 4.77 -0.17", "Ir 0.05 4.78 -0.18", "Ir 4.17 -2.33 -0.20", "Ir -1.28 -2.33 -0.20", "Ir -2.65 0.05 -0.20", "Ir 5.54 0.05 -0.20", "Ir 1.44 -2.34 -0.20", "Ir -1.32 2.42 -0.20", "Ir 1.45 7.11 -0.20", "Ir 4.20 2.42 -0.20", "Ir 1.45 5.53 -2.37", "Ir 0.10 3.17 -2.36", "Ir 2.80 3.17 -2.36", "Ir 1.45 0.84 -2.33"]}}, "as_the_other_functionals_relaxed_it": {"rev-vdW-DF2": {"lattice_longer_by_percent": 0.6, "bond_from_its_Si_to_Ir_ang": 2.29}, "vdW-DF2": {"lattice_longer_by_percent": 4.0, "bond_from_its_Si_to_Ir_ang": 2.32}, "RPBE": {"lattice_longer_by_percent": 1.4, "bond_from_its_Si_to_Ir_ang": 2.3}}, "orbital_levels_from_the_vacuum_eV": {"about": "An empty level within 1.2 eV of the vacuum is left out.", "r²SCAN+rVV10": {"free_adsorbate": {"highest_filled": -8.0}}}, "runs_below": "They are those on the slab with its adsorbate, and any that ran out of memory. The references' had like inputs, and are left out with their warnings. The first steps were stopped after six on purpose, which the DFT code can call a failure.", "run_times": ["relaxations with a learned potential, and not DFT (69 atoms): 27 s on one shared H100.", "search for poses with the learned potential PET-MAD-S 1.6.0 and D3 (69 atoms): 938 s on 16 vCPUs (AMD EPYC).", "r²SCAN+rVV10 first steps from several poses in the DFT code, 5 runs (69 atoms): 143 to 2,104 s each on 8 vCPUs (AMD EPYC, Intel Xeon).", "r²SCAN+rVV10 relaxation, 7 runs (69 atoms): 275 to 847 s each on 8 vCPUs (AMD EPYC, Intel Xeon).", "r²SCAN+rVV10 single point, 2 runs (69 atoms): 357 to 1,376 s each on 8 vCPUs (AMD EPYC, Intel Xeon).", "rev-vdW-DF2 relaxation (69 atoms): 106 s on 8 vCPUs (AMD EPYC).", "rev-vdW-DF2 single point (69 atoms): 270 s on 8 vCPUs (Intel Xeon).", "vdW-DF2 relaxation (69 atoms): 187 s on 8 vCPUs (Intel Xeon).", "vdW-DF2 single point (69 atoms): 111 s on 8 vCPUs (AMD EPYC).", "RPBE relaxation (69 atoms): 147 s on 8 vCPUs (Intel Xeon).", "RPBE single point (69 atoms): 174 s on 8 vCPUs (Intel Xeon)."]}